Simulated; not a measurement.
{"formula": "Rb3Sc3CrSe8", "space_group": "R-3m", "property": "magnetocrystalline anisotropy and orbital moments", "method": {"name": "r²SCAN with spin–orbit coupling, in the projected form, by second variation, summed by tetrahedra", "program": "dft", "known_error": "On 20 ferromagnetic metals in our tests, given their measured structures and orders, it had the measured easy direction for 16 and the anisotropy constant within a factor of two for 10, but another order can reverse its sign. r²SCAN has no unique form for spins that can tilt. On 60 random magnets with small cells, in the DFT code but with smearing, older PAW data and coarser k-meshes, the spin–orbit part in its multicollinear form, which we trust less, differed from the projected form's by a median of 21%, and had the other sign for 6. In the projected form, second variation came within 10% of self-consistent runs for 56 of the 58 of those that had both."}, "notes": ["These values belong to the calculated collinear order, which may well not be the real one, and another order would have others.", "The anisotropy is for 0 K, and includes the dipolar energy. We haven't tested the orbital moments against measurements.", "An element's sites are numbered as they come in the structure.", "The remaining notes are on the crystal's structure and ground state.", "Without a U, r²SCAN+rVV10 can turn an insulating sulfide or selenide with moments into a metal, as r²SCAN did GaV₄S₈ in our tests, though most such metals had no gap in HSE06 either.", "r²SCAN+rVV10 can give a metal moments that are too large, or that the real one lacks, and can choose the wrong order."], "caution": "Some of these results are doubtful; see the notes after them.", "structure": {"cell": {"a": 7.684, "c": 24.33}, "sites": [["Rb", "9d", 0.5, 0, 0.5], ["Sc", "9e", 0.5, 0, 0], ["Cr", "3a", 0, 0, 0], ["Se", "6c", 0, 0, 0.2703], ["Se", "18h", 0.1606, 0.8394, 0.0607]], "relaxed_in": "r²SCAN+rVV10", "starting_structure": "a calculated one from the Alexandria database"}, "values": {"anisotropy_constant_MJ_per_m3": -0.033, "anisotropy_energy_meV_per_magnetic_atom": -0.086, "easy_plane_at_right_angles_to": "c", "direction_is_clear_of_the_k_point_error": false, "spin_magnetisation_T": 0.07, "orbital_moments_μB": {"spins along c": {"Cr": -0.014, "Se1": 0.003, "Se2": 0.005}, "spins along a": {"Cr": 0.003, "Se1": 0.004, "Se2": 0.008}}}, "ground_state": {"method": "r²SCAN+rVV10", "program": "dft", "energy_above_hull_meV_per_atom": 56, "magnetic_order": "ferromagnetic", "kind_of_order_is_decided_in_this_method": false}, "notes_on_the_results": {"notes": ["Spin–orbit coupling is added to the collinear state by second variation. In r²SCAN the spin moments within atomic spheres are Cr 2.90, Se1 −0.03, Se2 −0.07 μB.", "The spins come out lying in the plane at right angles to c. Along c they cost 0.086 meV per magnetic atom more, so K = −0.033 MJ/m³, to within about 0.047 from the k-points and how they are summed. K is too near its error, so which direction is easier isn't settled.", "In meV per magnetic atom, the energy along a less that along c is made of −0.064 from spin–orbit coupling in second variation with smearing, −0.020 from removing the smearing and −0.001 from the dipolar fields between the atoms (without a sample's shape). Half the change in each element's spin–orbit energy is Rb +0.004, Sc +0.001, Cr +0.148, Se −0.217. That splits what two elements cause together equally between them, and would add up to the first part if second order were exact.", "Orbital moments are means over a site's atoms, projected on orthogonalised (Löwdin) atomic orbitals, in second variation, and positive where parallel to the atom's spin.", "The anisotropy field 2|K|/M would be 1.17 T, but no field, magnetic hardness or energy product is given as a value, since K's sign isn't settled.", "The elements' parts nearly cancel, so second variation may be far off a self-consistent result.", "The dipolar part is summed over the spin density of the run without spin–orbit coupling. It leaves out each atom's field on itself, taking an atom to be all the points that lie nearest to it.", "In its projected form, r²SCAN sees the spin density only along the direction that is being tested, so a tilt of the spins away from that direction has no exchange field.", "The finest k-mesh has 2,916 points. The directions' energies are summed on it by tetrahedra, which have no smearing but converge more slowly with the k-mesh. The density, the spin and orbital moments and the elements' shares have a Gaussian smearing of 0.1 eV. The PAW data and the cutoff, of 528 eV, are the defaults of the DFT code.", "The remaining notes are on the crystal's structure and ground state.", "The magnetic order is undecided, since the lowest states are too close to rank with confidence.", "The ground state's Fermi level lies about 0.4 eV below a gap of about 1.2 eV, with 1 hole between them for every 15 atoms."]}, "run_times": {"this_property": ["r²SCAN single point (15 atoms, 108 k-points, spin-polarised): 19 s on 8 vCPUs (Intel Xeon).", "NumPy and SciPy, dipolar sum over the spin density: 9 s on 8 vCPUs (Intel Xeon).", "r²SCAN single point with force-theorem magnetic anisotropy, continued from the converged state, 2 runs (15 atoms, 108 k-points, spin-polarised): 2.9 min (864-point k-mesh for the non-self-consistent bands) and 9.5 min (2,916-point k-mesh for the non-self-consistent bands) on 8 vCPUs (Intel Xeon).", "Together these used 1.7 vCPU-hours."]}}